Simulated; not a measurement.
{"formula": "AuGeAs", "space_group": "C2", "property": "point defect", "of": {"defect": "interstitial H"}, "method": {"name": "HSE06 supercell at one k-point, with the atoms held where r²SCAN left them after a search in PBEsol, and corrected for its size", "program": "VASP 6.6.1, with our DFT code for the band gap and the permittivities, and pydefect 0.10.1 for the correction", "known_error": "Hydrogen's levels were 0.09 eV from measured ones on average in eight semiconductors."}, "notes": ["Charges from +3 to −1 were calculated, in a supercell of 48 atoms whose images lie 9.8 Å apart. There, at one mean-value k-point, away from Γ, VASP relaxed 17 defect structures with PBEsol, and then, with r²SCAN, the best at each charge that the defect held. A relaxation stops, often at its first step in the second functional, once it is predicted to gain under 4 meV more in the first or 8 meV in the second, and that gain is counted. One that runs out of steps may have up to 50 meV left. The size correction (after Kumagai and Oba) uses a static permittivity of 16 to 35 by axis.", "VASP then ran HSE06 on three of the defect's structures and on the perfect cell, with the atoms held. Those are the states that were stable in r²SCAN or might become so, and the hybrid hasn't tested any other charge. The valence-band top is the perfect cell's highest level, moved by r²SCAN's step from its k-point to the true top, and the gap of 0.5 eV is HSE06's by our DFT code. These values leave out spin–orbit coupling, which hardly changes the ground state's gap.", "Only its likeliest places were calculated, so a lower one may have been missed. Only the nearest neighbours are listed, so longer bonds may be left out.", "A shallow level's depth isn't the hybrid's own, since the model takes its mass and permittivity from the study in r²SCAN."], "caution": "Some of these results are doubtful; see the notes after them.", "values": {"host_band_gap_eV": 0.45, "stable_charges": [1, 0], "transition_levels": [{"charges": "+1/0", "above_valence_band_eV": 0.45, "below_conduction_band_eV": 0.0, "kind": "shallow donor"}]}, "structure": {"cell": {"a": 7.51, "b": 6.267, "c": 6.338, "beta": 118.85}, "sites": [["Au", "4c", 0.2486, 0, 0.2468], ["Ge", "4c", 0.1858, 0.3693, 0.0791], ["As", "4c", 0.1853, 0.1255, 0.5851]], "relaxed_in": "r²SCAN", "starting_structure": "a calculated one from the Materials Project"}, "ground_state": {"method": "r²SCAN", "program": "our DFT code", "energy_above_hull_meV_per_atom": 36, "magnetic_order": "none"}, "notes_on_the_results": {"notes": ["As the Fermi level rises through the gap, the defect's charge goes from +1 to 0. (+1/0) is shallow: no deeper state of its electron was found, and a hydrogen-like model with a calculated band mass of 0.16 free-electron masses binds it by under 0.01 eV. No negative state was found to be stable in the gap.", "Counting from the valence-band top, the study from r²SCAN's energies, in the same gap, has (+1/0) shallow, under 0.01 eV from the conduction-band bottom by a hydrogen-like model.", "At a charge of +1, it has 2 Ge at 1.69 Å.", "These further numbers aren't settled. Another state at a charge of 0 isn't counted, since some of the charge is in a band. If it is counted, then by HSE06's own states, at +1 and 0, (+1/0) lies 0.23 eV inside the conduction band. The energy of so spread an electron depends on the cell. At its one k-point, the perfect crystal's lowest empty level lies 0.46 eV above the conduction-band bottom, and the electron gains up to 0.13 eV by exchange with itself.", "The remaining notes are on the crystal's structure and ground state.", "The crystal lies 36 meV per atom above another structure of this formula, one from our own calculations in space group Cc.", "In r²SCAN, a gap as narrow as this crystal's is often half the real one, or less."]}, "run_times": {"this_property": ["Our DFT code, r²SCAN single point (6 atoms, 75 k-points): 8 s on 4 vCPUs (AMD EPYC).", "Our DFT code, HSE06 single point with band energies, 4 runs (6 atoms, 147 k-points): from 3.0 min (bands at 9 k-points) to 5.5 min (bands at 17 k-points) on 16 vCPUs (AMD EPYC), summing to 18 min.", "Our DFT code, r²SCAN single point with band energies (6 atoms, 144 k-points, bands at 4 k-points): 12 s on 4 vCPUs (AMD EPYC).", "Our DFT code, r²SCAN DFPT Γ-point phonons, permittivity and Born charges with their ground state (6 atoms, 300 k-points, 1,690-point k-mesh for the density and further k-points of its own for the field's response): 3.8 min on 16 vCPUs (AMD EPYC).", "pydefect, finite-size charge corrections, 18 runs: 2 to 3 s each on 4 vCPUs, summing to 37 s.", "Its runs, timed or not, include those on the perfect crystal, and the semilocal search for the defect's structures."]}}